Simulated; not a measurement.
{"material": "amorphous SiO₂/largely crystalline HfO₂ with an oxide layer of 50% Po and 50% Zr", "family": "dipole layers between amorphous silica and largely crystalline hafnia", "design": {"dopant": "Zr", "codopant": "Po", "share": 50}, "added_cations_1e14_per_cm2": {"Po": 3.63, "Zr": 3.63}, "method": "Learned potentials made this structure. NEP89 quenched the two films, and PET-MAD relaxed them, and then, with every mass set to 25 u, melted the middle of the stack at 5000 K, held it at 3200 K for 4.5 ps, cooled it to 1400 K in 9 ps and then to 100 K, and relaxed it. r²SCAN at 500 eV (PAW, Γ point, dipole correction) then relaxed it for up to 12 steps, towards 0.12 eV/Å. Atoms tagged 0 stayed where the potentials put them, and those tagged 2 moved as one body. The undoped stacks' and crystalline oxides' values were calculated beforehand in the DFT code, with the same PAW files. A threshold shift is the vacuum step of a blank, which is the same stack with a layer of HfO₂, less this stack's.", "check_against_measurements": "This method missed its check: for six elements, differences between mean shifts were 0.32 V off, where 0.25 was allowed and predicting no change gives 0.44. That supports a large change's direction, and not its size. The other quantities are unchecked. No measured shift was compared for Po. No measured shift was compared for Zr.", "limits": "There is no silicon channel, gate metal or fixed charge, and the layer was put at the interface by hand. The potentials have no explicit long-range electrostatics. PET-MAD's energies favour large dipoles more than r²SCAN's do, so it probably exaggerates differences between layers. The slab's free faces can set its gap. The melt's height is fixed by an assumed volume for each oxide, which the added thickness mostly repeats.", "note": "This is one small glass. Its step scatters from glass to glass by 0.6 to 1.2 V, depending on the layer, so only the mean of many is a prediction. A state's shares are as the DFT code divides it among the atoms, and another division would give other shares.", "zero_of_the_shifts": "The blank only adds HfO₂ to HfO₂, which should shift nothing, yet its vacuum step lies 0.26 ± 0.05 V from that of the stack with no layer, for an unknown cause. So the zero of these shifts is unsure by about that much, and those from the blank were mostly more negative than the measured ones.", "threshold_shift_of_all_cells_V": {"mean": -0.656, "standard_error": 0.065, "cells": 125, "mean_from_the_stack_with_no_layer": -0.385}, "r2SCAN": {"vacuum_step_hafnia_less_silica_eV": 0.708, "slab_gap_eV": 1.961, "highest_filled_state_shares": {"O": 0.95, "Si": 0.0, "Hf": 0.04, "Zr": 0.0, "Po": 0.01}, "lowest_empty_state_shares": {"O": 0.46, "Si": 0.04, "Hf": 0.0, "Zr": 0.0, "Po": 0.49}, "threshold_shift_V": -2.201, "largest_force_left_eV_per_angstrom": 0.071, "dopants": {"Po": {"effective_coordination_number": 3.56, "oxygen_bond_angstrom": 2.077, "share_of_its_oxygens_on_Si": 0.43, "share_of_its_oxygens_on_Hf": 0.29}, "Zr": {"effective_coordination_number": 4.42, "oxygen_bond_angstrom": 2.029, "share_of_its_oxygens_on_Si": 0.33, "share_of_its_oxygens_on_Hf": 0.5}}, "Si_O_Si_bridges": 41, "oxygens_on_one_Si": 13, "O_O_bonds": 0}, "HSE06_on_that_structure": {"vacuum_step_hafnia_less_silica_eV": 0.672, "slab_gap_eV": 2.824}, "structure_from_the_learned_potentials": {"cell_angstrom": [10.5, 10.5, 29.0], "elements": "O Si Si O O Si Si O O Si O O Si O O O O O Si O O O O O O O O O Si O O Si O O O Si Si O O O Si O O O Si O O Si O O Si Si Si O Si O O O O Si O O Si Si Si O Si Si O O O O Hf Hf O Hf Hf O O O Hf Hf O O O O O O O O O O Hf O O O Hf Hf Hf O O O O O O Hf O Hf O O O O O O O O O Hf Hf Hf O O O Hf O O O Hf O O Hf Hf Hf O O Hf O O Hf O O Hf O Hf O Zr O Zr O Po O O O O Zr O O Po O O O Po Po O O O O Zr", "tags": "100010111110100100110000101010101110111100001000010111000110101000100110121112112212122212122221121221112221121211222221211111121211212222111122111111111111111111111111", "positions_angstrom": [[10.092, 0.223, 9.58], [2.773, 7.508, 5.908], [5.548, 6.995, 6.712], [3.584, 1.217, 7.653], [4.889, 10.119, 9.412], [3.217, 6.475, 8.418], [10.091, 5.307, 10.489], [1.382, 2.31, 12.027], [4.054, 2.267, 12.15], [0.901, 7.45, 13.977], [7.668, 2.591, 9.074], [2.497, 7.604, 7.508], [5.981, 9.814, 10.581], [8.548, 8.969, 5.75], [0.393, 4.509, 6.487], [9.227, 9.172, 11.492], [6.854, 7.806, 7.224], [10.115, 5.268, 8.85], [4.09, 1.018, 9.153], [3.757, 5.462, 12.188], [9.142, 8.653, 8.32], [6.147, 5.694, 5.951], [2.276, 0.732, 5.521], [8.913, 0.657, 7.287], [1.093, 5.376, 11.134], [10.33, 0.14, 5.143], [6.22, 8.299, 10.889], [8.212, 4.478, 7.194], [8.988, 0.076, 10.765], [4.796, 1.503, 5.371], [9.342, 4.124, 11.236], [2.027, 4.667, 6.44], [3.145, 6.488, 10.01], [8.906, 1.24, 11.812], [5.141, 2.157, 9.625], [0.05, 9.358, 8.741], [6.161, 3.31, 9.22], [6.406, 2.424, 13.248], [4.478, 0.841, 14.244], [0.935, 7.901, 12.399], [6.69, 4.342, 6.651], [7.545, 0.778, 5.027], [4.416, 7.71, 5.756], [2.776, 3.269, 6.031], [5.165, 1.379, 12.922], [5.593, 3.934, 7.794], [2.401, 5.958, 5.473], [9.656, 5.201, 7.302], [9.346, 6.672, 6.691], [5.785, 0.248, 11.882], [8.824, 0.057, 5.755], [2.758, 2.346, 11.223], [10.365, 8.034, 11.222], [0.722, 8.41, 9.858], [1.202, 10.078, 5.848], [2.55, 5.073, 7.929], [4.798, 6.534, 8.072], [9.453, 6.729, 10.934], [2.812, 1.134, 10.131], [6.364, 1.635, 5.784], [6.253, 4.453, 10.353], [6.475, 1.238, 7.366], [6.207, 3.707, 14.277], [3.366, 1.736, 6.138], [7.773, 1.135, 8.35], [0.888, 9.844, 7.439], [2.67, 5.244, 10.966], [8.456, 7.984, 7.016], [6.737, 3.186, 5.539], [2.91, 3.756, 10.395], [7.534, 0.065, 9.754], [1.851, 8.677, 5.255], [4.605, 3.356, 19.731], [4.672, 2.227, 23.547], [6.308, 1.224, 16.461], [8.195, 3.303, 19.827], [1.149, 8.455, 19.912], [2.921, 1.078, 23.971], [6.3, 6.215, 16.467], [9.981, 4.615, 20.266], [2.919, 10.144, 22.444], [6.425, 10.143, 22.442], [1.281, 4.573, 18.231], [4.672, 3.48, 21.966], [8.314, 7.218, 18.2], [6.424, 8.77, 23.912], [9.922, 8.769, 23.924], [8.183, 8.732, 21.961], [3.135, 0.002, 16.573], [2.92, 6.331, 23.973], [6.468, 9.839, 20.359], [4.672, 0.755, 22.156], [9.92, 4.889, 22.448], [8.172, 6.008, 22.153], [6.423, 1.078, 23.97], [1.194, 1.83, 18.299], [8.157, 8.53, 19.855], [4.672, 7.477, 23.544], [2.909, 6.036, 18.57], [1.164, 8.731, 21.961], [8.174, 3.482, 21.964], [9.93, 9.902, 20.299], [4.993, 8.328, 15.007], [6.442, 2.185, 19.649], [1.171, 0.758, 22.155], [2.918, 4.89, 22.451], [4.67, 6.005, 22.158], [1.21, 3.237, 19.802], [6.458, 4.622, 20.304], [6.423, 3.519, 23.918], [2.96, 2.115, 20.117], [8.174, 0.758, 22.152], [2.219, 3.089, 15.724], [9.873, 7.369, 20.151], [1.171, 3.48, 21.968], [2.918, 8.77, 23.912], [6.422, 6.33, 23.971], [8.174, 2.225, 23.546], [6.422, 4.891, 22.448], [6.579, 5.868, 18.457], [4.673, 8.73, 21.961], [4.719, 4.936, 18.417], [4.097, 7.726, 17.974], [10.044, 0.629, 18.566], [9.836, 2.808, 14.395], [9.846, 2.107, 20.001], [8.574, 2.039, 17.754], [8.173, 7.477, 23.544], [4.757, 10.141, 18.537], [9.918, 3.517, 23.922], [1.348, 4.904, 15.918], [2.855, 0.634, 18.614], [1.168, 7.478, 23.545], [2.906, 4.629, 20.258], [9.919, 6.326, 23.973], [9.922, 10.139, 22.446], [9.922, 1.074, 23.973], [1.169, 6.006, 22.157], [4.639, 8.596, 19.846], [8.19, 4.666, 18.379], [4.814, 3.592, 15.015], [9.957, 5.911, 18.581], [2.922, 3.52, 23.923], [1.171, 2.224, 23.55], [2.733, 6.178, 16.48], [3.403, 8.508, 16.196], [6.353, 5.119, 13.36], [3.856, 2.011, 15.858], [7.718, 8.867, 15.891], [8.256, 1.797, 15.705], [1.947, 8.313, 14.854], [2.896, 9.89, 20.305], [1.133, 7.129, 18.398], [9.91, 0.096, 16.411], [6.466, 0.639, 18.364], [6.316, 7.37, 19.767], [7.436, 3.689, 15.333], [9.68, 8.56, 16.42], [1.106, 5.866, 14.143], [2.965, 7.35, 20.173], [1.163, 9.795, 18.388], [5.685, 5.975, 11.6], [6.726, 7.359, 14.946], [9.897, 8.008, 14.44], [8.192, 9.979, 18.414], [10.151, 5.79, 16.566], [4.221, 2.181, 17.948], [10.028, 2.73, 12.52]]}, "structure_after_r2SCAN": {"cell_angstrom": [10.5, 10.5, 29.0], "elements": "O Si Si O O Si Si O O Si O O Si O O O O O Si O O O O O O O O O Si O O Si O O O Si Si O O O Si O O O Si O O Si O O Si Si Si O Si O O O O Si O O Si Si Si O Si Si O O O O Hf Hf O Hf Hf O O O Hf Hf O O O O O O O O O O Hf O O O Hf Hf Hf O O O O O O Hf O Hf O O O O O O O O O Hf Hf Hf O O O Hf O O O Hf O O Hf Hf Hf O O Hf O O Hf O O Hf O Hf O Zr O Zr O Po O O O O Zr O O Po O O O Po Po O O O O Zr", "tags": "100010111110100100110000101010101110111100001000010111000110101000100110121112112212122212122221121221112221121211222221211111121211212222111122111111111111111111111111", "positions_angstrom": [[10.094, 0.237, 9.558], [2.773, 7.508, 5.908], [5.548, 6.995, 6.712], [3.584, 1.217, 7.653], [4.881, 10.136, 9.414], [3.217, 6.475, 8.418], [10.081, 5.336, 10.488], [1.425, 2.364, 12.051], [4.115, 2.341, 12.107], [0.584, 7.394, 14.023], [7.676, 2.598, 9.061], [2.497, 7.604, 7.508], [5.969, 9.838, 10.59], [8.548, 8.969, 5.75], [0.393, 4.509, 6.487], [9.156, 9.197, 11.448], [6.854, 7.806, 7.224], [10.115, 5.268, 8.85], [4.092, 1.042, 9.161], [3.761, 5.532, 12.187], [9.142, 8.653, 8.32], [6.147, 5.694, 5.951], [2.276, 0.732, 5.521], [8.913, 0.657, 7.287], [1.081, 5.455, 11.123], [10.33, 0.14, 5.143], [6.188, 8.318, 10.915], [8.212, 4.478, 7.194], [8.994, 0.119, 10.75], [4.796, 1.503, 5.371], [9.344, 4.148, 11.23], [2.027, 4.667, 6.44], [3.139, 6.526, 10.002], [8.955, 1.283, 11.796], [5.152, 2.173, 9.61], [0.05, 9.358, 8.741], [6.174, 3.327, 9.225], [6.471, 2.499, 13.198], [4.548, 0.883, 14.195], [0.79, 7.946, 12.473], [6.69, 4.342, 6.651], [7.545, 0.778, 5.027], [4.416, 7.71, 5.756], [2.776, 3.269, 6.031], [5.224, 1.461, 12.894], [5.593, 3.934, 7.794], [2.401, 5.958, 5.473], [9.656, 5.201, 7.302], [9.346, 6.672, 6.691], [5.835, 0.323, 11.848], [8.824, 0.057, 5.755], [2.787, 2.406, 11.23], [10.299, 8.056, 11.233], [0.701, 8.426, 9.884], [1.202, 10.078, 5.848], [2.55, 5.073, 7.929], [4.798, 6.534, 8.072], [9.401, 6.749, 10.898], [2.817, 1.19, 10.135], [6.364, 1.635, 5.784], [6.246, 4.502, 10.32], [6.475, 1.238, 7.366], [6.25, 3.782, 14.242], [3.366, 1.736, 6.138], [7.773, 1.135, 8.35], [0.888, 9.844, 7.439], [2.662, 5.304, 10.99], [8.456, 7.984, 7.016], [6.737, 3.186, 5.539], [2.906, 3.821, 10.406], [7.538, 0.088, 9.739], [1.851, 8.677, 5.255], [4.615, 3.449, 19.664], [4.683, 2.311, 23.46], [6.307, 1.296, 16.42], [8.209, 3.394, 19.76], [1.152, 8.53, 19.829], [2.932, 1.163, 23.885], [6.256, 6.359, 16.371], [9.999, 4.68, 20.173], [2.93, 10.228, 22.357], [6.435, 10.227, 22.356], [1.286, 4.633, 18.147], [4.682, 3.564, 21.879], [8.348, 7.336, 18.059], [6.435, 8.854, 23.826], [9.933, 8.853, 23.837], [8.194, 8.816, 21.874], [3.1, 0.096, 16.495], [2.93, 6.415, 23.886], [6.477, 9.926, 20.256], [4.683, 0.839, 22.07], [9.93, 4.973, 22.362], [8.182, 6.092, 22.066], [6.434, 1.162, 23.884], [1.191, 1.901, 18.232], [8.165, 8.614, 19.776], [4.682, 7.562, 23.457], [2.9, 6.09, 18.498], [1.174, 8.816, 21.874], [8.185, 3.566, 21.877], [9.94, 9.973, 20.185], [4.653, 8.358, 14.943], [6.456, 2.27, 19.577], [1.182, 0.843, 22.068], [2.929, 4.975, 22.364], [4.681, 6.089, 22.071], [1.208, 3.301, 19.742], [6.46, 4.716, 20.201], [6.434, 3.604, 23.832], [2.972, 2.19, 20.044], [8.184, 0.842, 22.065], [2.248, 3.11, 15.659], [9.868, 7.436, 20.05], [1.181, 3.564, 21.881], [2.928, 8.855, 23.825], [6.432, 6.414, 23.884], [8.184, 2.309, 23.459], [6.432, 4.976, 22.361], [6.577, 5.945, 18.355], [4.683, 8.814, 21.874], [4.724, 5.034, 18.335], [3.994, 7.852, 17.885], [10.052, 0.697, 18.461], [9.866, 2.872, 14.401], [9.836, 2.168, 19.91], [8.6, 2.142, 17.665], [8.184, 7.562, 23.457], [4.741, 10.225, 18.472], [9.928, 3.601, 23.835], [1.33, 4.914, 15.875], [2.85, 0.721, 18.551], [1.179, 7.562, 23.458], [2.904, 4.7, 20.163], [9.929, 6.41, 23.886], [9.933, 10.224, 22.359], [9.932, 1.158, 23.886], [1.18, 6.09, 22.07], [4.62, 8.668, 19.775], [8.198, 4.765, 18.304], [4.827, 3.649, 14.911], [9.974, 5.977, 18.496], [2.932, 3.604, 23.836], [1.181, 2.309, 23.463], [2.705, 6.204, 16.39], [3.124, 8.564, 16.207], [6.396, 5.188, 13.299], [3.89, 2.061, 15.815], [7.512, 9.021, 15.819], [8.208, 1.837, 15.681], [1.409, 8.331, 15.076], [2.884, 9.96, 20.211], [1.143, 7.216, 18.296], [9.801, 0.135, 16.311], [6.447, 0.695, 18.347], [6.314, 7.471, 19.62], [7.459, 3.767, 15.3], [9.495, 8.586, 16.325], [0.989, 5.84, 14.07], [2.969, 7.407, 20.102], [1.17, 9.851, 18.268], [5.676, 5.998, 11.592], [6.48, 7.568, 14.875], [9.506, 7.797, 14.367], [8.182, 10.053, 18.325], [10.155, 5.844, 16.494], [4.234, 2.274, 17.881], [10.064, 2.786, 12.547]]}, "run_times": ["melt and quench of 2 cells with the learned potential PET-MAD, 64 runs (168 atoms): 2,238 to 5,325 s each on 4 vCPUs (AMD EPYC, Intel Xeon).", "r²SCAN relaxation, 127 runs (168 atoms): 553 to 5,381 s each on 16 vCPUs (AMD EPYC, Intel Xeon).", "HSE06 single point, 4 runs (168 atoms): 785 to 1,457 s each on 16 vCPUs (AMD EPYC, Intel Xeon)."]}